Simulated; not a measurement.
{"formula": "K14In4O13", "space_group": "P2_1/c", "property": "electric field gradients and quadrupole couplings", "method": {"name": "r²SCAN", "program": "dft", "known_error": "In our tests on 74 crystals, 83 quadrupole couplings of various elements lay typically 10% from the measured ones, and within 25% four times in five, though small ones can be far off."}, "notes": ["The gradients are for atoms at rest. Vzz is the tensor's principal value of largest size. A coupling is the size of eQVzz/h, for the isotope's tabulated quadrupole moment Q (Stone, IAEA, INDC(NDS)-0833, 2021). A site's number counts its element's sites in the structure's order.", "Spin–orbit coupling is left out, which can move the gradients at and beside In. In our tests it moved some heavy elements' by next to nothing, and Bi's in Bi₂Se₃ by over half.", "The remaining notes are on the crystal's structure and ground state.", "The gap of an oxide of Zn, Cd, In or tetravalent Sn in r²SCAN is often half the real one."], "caution": "Some of these results are doubtful; see the notes after them.", "structure": {"cell": {"a": 6.82, "b": 31.302, "c": 6.832, "beta": 119.04}, "sites": [["K", "4e", 0.2087, 0.2181, 0.4453], ["K", "4e", 0.215, 0.6129, 0.9593], ["K", "4e", 0.2248, 0.7256, 0.9405], ["K", "4e", 0.2292, 0.5009, 0.959], ["K", "4e", 0.2485, 0.111, 0.4581], ["K", "4e", 0.3429, 0.5527, 0.5015], ["K", "4e", 0.3641, 0.1574, 0.0041], ["In", "4e", 0.1592, 0.6659, 0.5014], ["In", "4e", 0.172, 0.0552, 0.9993], ["O", "2a", 0, 0, 0], ["O", "4e", 0.031, 0.6043, 0.4966], ["O", "4e", 0.0654, 0.2103, 0.0005], ["O", "4e", 0.1827, 0.6724, 0.214], ["O", "4e", 0.181, 0.057, 0.7064], ["O", "4e", 0.4584, 0.67, 0.7931], ["O", "4e", 0.4712, 0.0575, 0.2883]], "relaxed_in": "r²SCAN", "starting_structure": "a calculated one from the Materials Project"}, "values": {"sites": {"K1": {"Vzz_1e21_V_per_m2": 3.78, "asymmetry": 0.78, "isotope": "39K", "quadrupole_coupling_size_MHz": 5.52, "highest_NQR_line_MHz": 3.03}, "K2": {"Vzz_1e21_V_per_m2": -2.1, "asymmetry": 0.78, "isotope": "39K", "quadrupole_coupling_size_MHz": 3.06, "highest_NQR_line_MHz": 1.68}, "K3": {"Vzz_1e21_V_per_m2": 3.24, "asymmetry": 0.52, "isotope": "39K", "quadrupole_coupling_size_MHz": 4.72, "highest_NQR_line_MHz": 2.46}, "K4": {"Vzz_1e21_V_per_m2": 2.55, "asymmetry": 0.72, "isotope": "39K", "quadrupole_coupling_size_MHz": 3.72, "highest_NQR_line_MHz": 2.01}, "K5": {"Vzz_1e21_V_per_m2": 2.42, "asymmetry": 0.88, "isotope": "39K", "quadrupole_coupling_size_MHz": 3.53, "highest_NQR_line_MHz": 1.98}, "K6": {"Vzz_1e21_V_per_m2": -4.47, "asymmetry": 0.1, "isotope": "39K", "quadrupole_coupling_size_MHz": 6.51, "highest_NQR_line_MHz": 3.26}, "K7": {"Vzz_1e21_V_per_m2": -4.11, "asymmetry": 0.09, "isotope": "39K", "quadrupole_coupling_size_MHz": 5.99, "highest_NQR_line_MHz": 3.0}, "In1": {"Vzz_1e21_V_per_m2": 9.53, "asymmetry": 0.34, "Vzz_axis": "towards a neighbouring O", "isotope": "115In", "quadrupole_coupling_size_MHz": 178, "highest_NQR_line_MHz": 29.4}, "In2": {"Vzz_1e21_V_per_m2": -10.1, "asymmetry": 0.63, "Vzz_axis": "at 30° to its shortest bond (to O)", "isotope": "115In", "quadrupole_coupling_size_MHz": 188, "highest_NQR_line_MHz": 30.3}, "O1": {"Vzz_1e21_V_per_m2": 9.45, "asymmetry": 0.17, "isotope": "17O", "quadrupole_coupling_size_MHz": 5.85, "highest_NQR_line_MHz": 1.74}, "O2": {"Vzz_1e21_V_per_m2": 9.06, "asymmetry": 0.18, "isotope": "17O", "quadrupole_coupling_size_MHz": 5.61, "highest_NQR_line_MHz": 1.67}, "O3": {"Vzz_1e21_V_per_m2": 6.43, "asymmetry": 0.06, "isotope": "17O", "quadrupole_coupling_size_MHz": 3.98, "highest_NQR_line_MHz": 1.19}, "O4": {"Vzz_1e21_V_per_m2": 6.34, "asymmetry": 0.34, "isotope": "17O", "quadrupole_coupling_size_MHz": 3.92, "highest_NQR_line_MHz": 1.15}, "O5": {"Vzz_1e21_V_per_m2": 6.6, "asymmetry": 0.06, "isotope": "17O", "quadrupole_coupling_size_MHz": 4.08, "highest_NQR_line_MHz": 1.22}, "O6": {"Vzz_1e21_V_per_m2": 6.04, "asymmetry": 0.15, "isotope": "17O", "quadrupole_coupling_size_MHz": 3.74, "highest_NQR_line_MHz": 1.12}, "O7": {"Vzz_1e21_V_per_m2": 6.74, "asymmetry": 0.11, "isotope": "17O", "quadrupole_coupling_size_MHz": 4.17, "highest_NQR_line_MHz": 1.25}}}, "ground_state": {"method": "r²SCAN", "program": "dft", "energy_above_hull_meV_per_atom": 5, "magnetic_order": "none"}, "notes_on_the_results": {"notes": ["By Löwdin's projections, In1's p orbital along the axis of Vzz holds 0.48 electrons, and the two across it 0.47 each on average; In2's p orbital along the axis of Vzz holds 0.47 electrons, and the two across it 0.47 each on average. These counts move charge from anions to cations, so they compare only between sites with like neighbours, and to about 0.03 electron. In our tests an imbalance of under 0.2 electron followed the gradient poorly.", "Where the asymmetry is near 1, Vzz's sign and axis say little."]}, "run_times": {"this_property": ["r²SCAN single point with electric field gradients (62 atoms, 32 k-points): 60 s on 16 vCPUs (AMD EPYC).", "r²SCAN single point (62 atoms, 32 k-points): 2.0 min on 16 vCPUs (Intel Xeon).", "Together these used 48 vCPU-minutes."]}}